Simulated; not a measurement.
{"formula": "Tb5Au2Bi", "space_group": "I4/mcm", "property": "orbital make-up of the electronic states", "method": {"name": "r²SCAN, with Löwdin's projections of the states", "program": "our DFT code", "known_error": "In our tests on 61 crystals, our DFT code and VASP agreed within 0.05 eV on a centre and 1 point on a share nine times in ten, but another choice of orbitals often changes a share by 10 to 60% of itself, and typically moves a centre by 0.1 eV, or by 0.3 for an early metal's d and 0.7 for a metal's p."}, "notes": ["Our DFT code projects the states on free atoms' orbitals, made orthogonal by Löwdin's method, and our own script averages over energy, so counts and shares are approximate.", "A shell's centre is the mean energy of the middle 80% of its filled states, over all its element's atoms, and its marks are the means around their 10% and 90% points. Its count includes its share of the bonds, so a formally empty shell has one too.", "Energies are from the Fermi level, and states are counted down to −12 eV, or −17 for Tb 5d, Bi 6s and Bi 6p. A shell may have gaps between its marks, so its centre is a mean and needn't be a level. Weight in a distant band can pull a mark far out, and the centre too.", "Densities of states are of both spins, and are converged to about 5%, except beside narrow peaks and in dips. Those at the Fermi level are averaged over about 0.1 eV, so beside a steep edge they take in its tail.", "The rest of the states lies in shells that aren't named, such as most elements' outer s, or in no orbital, as between the atoms. Most metals' empty p shells aren't projected on, so their neighbours' counts and shares take in part of that weight.", "The d shell of Tb is wide enough to take in part of the neighbours' states, so its weight in the filled states and at the Fermi level can be too high.", "These states are calculated without spin–orbit coupling, which would split Au 5d and Bi 6p.", "The remaining notes are on the crystal's structure and ground state.", "Tb is calculated as trivalent, with its 4f electrons held in the core, so their moment and levels are left out. Its PAW file is pslibrary's, regenerated with an added f projector that was set by agreement with VASP.", "The ground state's values with spin–orbit coupling are our DFT code's without it, plus the changes that VASP finds in r²SCAN, since our DFT code can't add it with our PAW files that hold 4f electrons in the core."], "values": {"filled_shells": {"Tb 5d": {"electrons_per_atom": 2.1, "centre_eV": -1.84, "lower_mark_eV": -5.3, "upper_mark_eV": -0.2}, "Au 5d": {"electrons_per_atom": 9.5, "centre_eV": -5.17, "lower_mark_eV": -5.6, "upper_mark_eV": -4.7}, "Bi 6s": {"electrons_per_atom": 1.6, "centre_eV": -11.3, "lower_mark_eV": -11.4, "upper_mark_eV": -10.0}, "Bi 6p": {"electrons_per_atom": 3.8, "centre_eV": -2.91, "lower_mark_eV": -4.1, "upper_mark_eV": -1.3}}, "states_at_the_fermi_level_per_eV_per_atom": 0.8, "mean_states_per_eV_per_atom_in_ranges_from_the_fermi_level": {"−1.5 to 0 eV": 0.73, "−0.3 to 0 eV": 0.87, "0 to 0.3 eV": 0.57, "0 to 1.5 eV": 0.98}, "shares_at_the_fermi_level_percent": {"Tb 5d": 72, "Bi 6p": 3, "Au 5d": 2, "the rest": 22}, "states_at_the_fermi_level_per_eV_per_atom_of_its_element": {"Tb 5d": 0.92, "Au 5d": 0.08, "Bi 6s": 0.018, "Bi 6p": 0.18}}, "structure": {"cell": {"a": 8.133, "c": 13.115}, "sites": [["Tb", "4c", 0, 0, 0], ["Tb", "16l", 0.1539, 0.6539, 0.1403], ["Au", "8h", 0.3621, 0.8621, 0], ["Bi", "4a", 0, 0, 0.25]], "relaxed_in": "r²SCAN", "starting_structure": "a calculated one from the Materials Project"}, "ground_state": {"method": "r²SCAN", "program": "our DFT code", "energy_above_hull_meV_per_atom": 12, "magnetic_order_without_4f_moments": "none"}, "notes_on_the_results": {"notes": ["Within 1.5 eV of the Fermi level the density of states, per eV and atom and averaged over about 0.1 eV, is highest (1.50) at +0.70 eV. Within 1.5 eV of the Fermi level it is lowest (0.43) at −0.85 eV."]}, "run_times": {"this_property": ["Our DFT code, r²SCAN single point with density of states (16 atoms, 6×6×6 k-mesh, 10×10×10 k-mesh for the density of states): 61 s on 16 vCPUs (AMD EPYC)."]}}